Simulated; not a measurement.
{"title": "The resistivity that dilute Sn adds to Au", "method": "Plane-wave PAW DFT in our DFT code, at 570 eV with a Fermi–Dirac smearing of 0.1 eV. In a small cell of 64 sites, r²SCAN relaxed each defect from one or more shaken starts with no symmetry, and the lowest end was searched for lower electronic and magnetic states in each functional but LAK, which is run without spin, and only where r²SCAN finds no moment. A moment that gains under 0.01 eV is dropped. That form, and up to two within 0.2 eV of it, were then relaxed with their symmetry held in a large cell of 216 sites at the crystal's own lattice, which chose between them. The resistivity is that of a lone defect in the infinite metal, to all orders in the large cell's self-consistent potential (on 4×4×4 k-points), and is averaged over its equivalent sites and orientations. One at.% is one defect for each 100 of the crystal's atoms. PBEsol, RPBE and LAK take the same structure, scaled to their own volume of the crystal. It's the cold, dilute limit, with no phonons, clusters or Kondo effect, and with no spin–orbit coupling unless that is named.", "our tests": "In our r²SCAN tests on about ten symmetric defects in six good metals, a denser mesh or a smearing of 0.04 eV changed the resistivity by at most 2%, and a cell of half the size by at most 4% (or 5% for one very weak scatterer). On 28 impurities' places, about twice as many fresh starts of the same kinds found nothing lower by more than about 0.01 eV, but other kinds of start often did. The functionals' spread is no bound on the error. Where H, B, C, N, O, F, P, S, Cl or Ar stands for a host atom, it was also searched from farther off that site. That found a lower form or pair at about one site in five, as their records say. Other guests had that search only in a few roomy hosts. About 600 of the searched sites also had a wider search in VASP, which led to a still lower form or pair at about 4% of them, so some of the rest probably have one too.", "lab check": "This method passed its lab check on elemental metals. The main method differed from the measured residual resistivities of 67 solutes and vacancies, in 12 elemental metals, by 30% on average, where our limit for passing is 35%. The 6 vacancies were off by a factor of 1.6 on average (5 too high), and the 12 solutes in cobalt by a factor of 1.6 on average (11 too low). The worst was a magnetic solute, too low by a factor of 4.9 in r²SCAN, but within a quarter in three other functionals. The main method differed from 6 less certain values, among them Ru's only two, by a factor of 2.3 on average. We found no measurement for Rh, Ir or a compound.", "host": {"formula": "Au", "structure": "fcc", "space group": "Fm-3m (225)", "a, b and c in r²SCAN, Å": [4.124, 4.124, 4.124]}, "defects": [{"defect": "Sn on the Au site", "the added resistivity in the dilute limit, in µΩ·cm per at.%, as a mean over directions": {"r²SCAN": 3.27, "PBEsol": 3.24, "RPBE": 3.64, "LAK": 3.7}, "the methods' range, as % of their mean": 13, "that resistivity from the small cell, in r²SCAN": {"relaxed": 3.33, "with the host's atoms left on their sites": 3.33, "relaxed, with spin–orbit coupling": 3.41}, "the relaxed defect, in r²SCAN": {"nearest atoms' distances from it, Å (and those of their sites in the perfect crystal)": ["12 Au at 2.94 (2.92)"], "largest move of a host atom, Å": 0.03, "swelling of the crystal at a fixed number of sites, Å³, from the stress": 5.1, "Bader charge, e": 0.9}, "search": {"starts": 1}}], "series": ["The resistivity of Sn in place of an atom in conductors for wiring", "The resistivity of foreign atoms on the Au site of Au"], "structures, in r²SCAN": {"crystal": {"primitive vectors, Å": [[0.0, 2.0622, 2.0622], [2.0622, 0.0, 2.0622], [2.0622, 2.0622, 0.0]], "atoms, Å": ["Au 0 0 0"], "supercell, in primitive vectors": [[6, 0, 0], [0, 6, 0], [0, 0, 6]]}, "Sn on the Au site": {"place in the crystal, Å": [0.0, 0.0, 0.0], "nearest atoms, from there": ["Sn 0 0 0", "Au 2.082 2.082 0", "Au -2.082 -2.082 0", "Au 2.082 0 2.082", "Au 0 -2.082 2.082", "Au -2.082 0 -2.082", "Au 0 2.082 -2.082", "Au 0 2.082 2.082", "Au -2.082 0 2.082", "Au -2.082 2.082 0", "Au 0 -2.082 -2.082", "Au 2.082 0 -2.082", "Au 2.082 -2.082 0", "Au 0 0 4.137", "Au 0 4.137 0", "Au -4.137 0 0", "Au 4.137 0 0", "Au 0 -4.137 0", "Au 0 0 -4.137"]}}, "run_times": ["r²SCAN relaxation of the perfect crystal in our DFT code (1 atoms): 6 s on 8 vCPUs (AMD EPYC).", "r²SCAN relaxations from several starts, without symmetry, in our DFT code (64 atoms): 800 s on 16 vCPUs (Intel Xeon 6975P-C).", "r²SCAN search for lower electronic states in our DFT code (64 atoms): 444 s on 16 vCPUs (Intel Xeon 6975P-C).", "PBEsol stresses of the perfect crystal, for its volume, in our DFT code (1 atoms): 8 s on 8 vCPUs (AMD EPYC).", "PBEsol search for lower electronic states in our DFT code (64 atoms): 168 s on 16 vCPUs (Intel Xeon).", "RPBE stresses of the perfect crystal, for its volume, in our DFT code (1 atoms): 7 s on 8 vCPUs (AMD EPYC).", "RPBE search for lower electronic states in our DFT code (64 atoms): 385 s on 16 vCPUs (Intel Xeon).", "r²SCAN relaxation in our DFT code (216 atoms): 179 s on 16 vCPUs (Intel Xeon 6975P-C).", "r²SCAN residual resistivity in our DFT code, in which at least one calculation stopped for want of memory: 992 s on 16 vCPUs (AMD EPYC 9755).", "r²SCAN residual resistivity in our DFT code (216 atoms): 242 s on 32 vCPUs (AMD EPYC).", "PBEsol residual resistivity in our DFT code, in which at least one calculation stopped for want of memory: 609 s on 16 vCPUs (Intel Xeon).", "PBEsol residual resistivity in our DFT code (216 atoms): 171 s on 32 vCPUs (AMD EPYC).", "RPBE residual resistivity in our DFT code, in which at least one calculation stopped for want of memory: 422 s on 16 vCPUs (AMD EPYC 9755).", "RPBE residual resistivity in our DFT code (216 atoms): 271 s on 32 vCPUs (Intel Xeon).", "LAK stresses of the perfect crystal, for its volume, in our DFT code (1 atoms): 8 s on 8 vCPUs (AMD EPYC).", "LAK residual resistivity in our DFT code, in which at least one calculation stopped for want of memory: 589 s on 16 vCPUs (AMD EPYC 9755).", "LAK residual resistivity in our DFT code (216 atoms): 481 s on 32 vCPUs (AMD EPYC 9755).", "r²SCAN residual resistivity in our DFT code, 2 runs (64 atoms): 35 to 66 s each on 16 vCPUs (AMD EPYC 9755, AMD EPYC 9R45).", "r²SCAN+SOC residual resistivity in our DFT code (64 atoms): 495 s on 16 vCPUs (AMD EPYC 9755).", "r²SCAN single point on the perfect supercell in our DFT code, 2 runs (64 to 216 atoms): 9 to 58 s each on 16 vCPUs (AMD EPYC).", "PBEsol single point on the perfect supercell in our DFT code (216 atoms): 45 s on 16 vCPUs (AMD EPYC).", "RPBE single point on the perfect supercell in our DFT code (216 atoms): 45 s on 16 vCPUs (AMD EPYC).", "r²SCAN stresses of the perfect crystal, for its volume, in our DFT code (1 atoms): 6 s on 8 vCPUs (AMD EPYC)."]}